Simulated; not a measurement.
{"formula": "La4YP5", "space_group": "I4/m", "property": "relaxed structure and formation energy", "method": {"name": "r²SCAN+rVV10", "program": "dft", "known_error": "On compounds with a large volume per atom in our tests, it missed measured formation enthalpies by 0.06 eV per atom and volumes by 1.7% on average. Its competing phases and elements may have used one too. Put on one zero, their energies agreed within 0.13 meV per atom in nine of ten, but about one magnetic run in fifty ended in another state."}, "notes": ["A learned potential took the relaxation's first steps, and DFT finished it. No distortion of lower symmetry was looked for, except any that an order of spins or orbitals brings, so the crystal may be unstable against one.", "The hull is built from a list of measured and predicted phases of these elements, in the same method. Most of those were relaxed by a learned potential and then loosely by DFT, which in a few left the potential's cell as it was.", "In our tests the cohesive energies of 22 transition metals missed by 0.4 eV per atom on average, and a compound carries its elements' errors in proportion.", "A label such as P1 counts that element's sites, in the structure's order.", "Our list of phases has no other structure of this formula, so none was compared."], "caution": "Some of these results are doubtful; see the notes after them.", "values": {"formation_energy_eV_per_atom": -1.812, "energy_above_hull_meV_per_atom": 20, "cohesive_energy_eV_per_atom": 5.71, "band_gap_eV": 0.0, "states_at_fermi_level_per_eV_per_atom": 0.03, "unenhanced_sommerfeld_coefficient_mJ_per_K2_per_mol_of_atoms": 0.06, "density_g_per_cm3": 4.97, "volume_Å3_per_atom": 26.71, "magnetic_order": "none", "dimensions_of_bonding": 3, "is_polar": false, "nearest_neighbours_Å": {"Y–P": 2.91, "La–P": 2.97}, "neighbours": {"La": "6 P at 2.97 to 3.05 Å [LaP₆ octahedron]", "Y": "6 P (4 at 2.91 and 2 at 2.99 Å) [YP₆ octahedron]", "P1": "4 La at 2.97 Å and 2 Y at 2.99 Å", "P2": "1 Y at 2.91 Å and 5 La (2 at 2.99, 2 at 3.00 and 1 at 3.05 Å)"}, "lowest_mixture_of_other_formulas": [{"formula": "LaP", "space_group": "Fm-3m", "share_of_atoms": 0.8, "formation_energy_eV_per_atom": -1.819, "structure_is_from": "the Materials Project"}, {"formula": "YP", "space_group": "Fm-3m", "share_of_atoms": 0.2, "formation_energy_eV_per_atom": -1.885, "structure_is_from": "the Materials Project"}], "energy_above_that_mixture_meV_per_atom": 20}, "structure": {"cell": {"a": 9.446, "c": 5.986}, "sites": [["La", "8h", 0.201, 0.4014, 0], ["Y", "2a", 0, 0, 0], ["P", "2b", 0, 0, 0.5], ["P", "8h", 0.0972, 0.7076, 0]], "relaxed_in": "r²SCAN+rVV10", "before_relaxation": {"source": "a calculated one from the Alexandria database", "space_group": "I4/m", "cell": {"a": 9.447, "c": 5.984}, "sites": [["La", "8h", 0.201, 0.4014, 0], ["Y", "2a", 0, 0, 0], ["P", "2b", 0, 0, 0.5], ["P", "8h", 0.0974, 0.7071, 0]]}}, "notes_on_the_results": {"notes": ["The states at the Fermi level are averaged over about 0.1 eV. Its bands overlap so little that this average may be what gives it most of them, so they and the Sommerfeld coefficient are only rough.", "Through its 6 P, La shares edges with 9 La and 3 Y, and corners with 5 La (La–P–La 177 to 180°) and 1 Y. Through its 6 P, Y shares edges with 12 La, and corners with 4 La and 2 Y (Y–P–Y 180°).", "The formation energy is relative to double hcp La, hcp Y (ferromagnetic in r²SCAN+rVV10, unlike the real metal; the moments lower that metal by about 40 meV per Y atom) and black P (measured enthalpies usually start from red P or else from white P, which lies higher).", "No lower state came from starting with parallel spins.", "It has no gap, as the valence and conduction bands overlap, by at least 0.03 eV.", "Its bands, in r²SCAN+rVV10, touch or overlap only slightly, and that functional can close a real gap."]}, "run_times": {"relaxation_and_ground_state": ["The learned potential PET-MAD, first guess at the structure, which DFT may not use (10 atoms): 14 s on 4 vCPUs (Intel Xeon).", "r²SCAN+rVV10 single point, 2 runs (10 atoms): 13 s (160 k-points, light settings) and 16 s (32 k-points, spin-polarised) on 4 vCPUs (AMD EPYC).", "r²SCAN+rVV10 single point, 3 runs (10 atoms): from 7 s (160 k-points, spin-polarised, light settings) to 9 s (320 k-points) on 16 vCPUs (AMD EPYC), summing to 24 s.", "r²SCAN+rVV10 relaxation (10 atoms, 160 k-points, 4 steps): 10 s on 16 vCPUs (AMD EPYC).", "r²SCAN+rVV10 single point with band energies, 3 runs (10 atoms, 180 k-points): from 11 s (bands at 112 k-points) to 22 s (bands at 411 k-points) on 16 vCPUs (AMD EPYC), summing to 44 s.", "Together these used 24 vCPU-minutes."]}}